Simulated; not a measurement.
{"formula": "BiGaAsO6", "space_group": "P-31c", "property": "electric field gradients and quadrupole couplings", "method": {"name": "r²SCAN", "program": "dft", "known_error": "In our tests on 74 crystals, 83 quadrupole couplings of various elements lay typically 10% from the measured ones, and within 25% four times in five, though small ones can be far off."}, "notes": ["The gradients are for atoms at rest. Vzz is the tensor's principal value of largest size. A coupling is the size of eQVzz/h, for the isotope's tabulated quadrupole moment Q (Stone, IAEA, INDC(NDS)-0833, 2021, and for Bi arXiv:2503.19488). The gradients are calculated with harder PAW data than usual, which can change the gradients at elements other than Bi by about a tenth.", "Spin–orbit coupling is left out, which can move the gradients at and beside Bi. In our tests it moved some heavy elements' by next to nothing, and Bi's in Bi₂Se₃ by over half."], "caution": "Some of these results are doubtful; see the notes after them.", "structure": {"cell": {"a": 5.019, "c": 9.413}, "sites": [["Bi", "2b", 0, 0, 0], ["Ga", "2c", "1/3", "2/3", 0.25], ["As", "2d", "2/3", "1/3", 0.25], ["O", "12i", 0.0184, 0.3771, 0.641]], "relaxed_in": "r²SCAN", "starting_structure": "a calculated one from the Alexandria database"}, "values": {"sites": {"Bi": {"Vzz_1e21_V_per_m2": -9.14, "asymmetry": 0.0, "Vzz_axis": "along c", "isotope": "209Bi", "quadrupole_coupling_size_MHz": 93.3, "highest_NQR_line_MHz": 15.5}, "Ga": {"Vzz_1e21_V_per_m2": 3.13, "asymmetry": 0.0, "isotope": "69Ga", "quadrupole_coupling_size_MHz": 12.9, "highest_NQR_line_MHz": 6.47}, "As": {"Vzz_1e21_V_per_m2": 1.76, "asymmetry": 0.0, "isotope": "75As", "quadrupole_coupling_size_MHz": 13.2, "highest_NQR_line_MHz": 6.61}, "O": {"Vzz_1e21_V_per_m2": -12.2, "asymmetry": 0.73, "isotope": "17O", "quadrupole_coupling_size_MHz": 7.54, "highest_NQR_line_MHz": 2.08}}}, "ground_state": {"method": "r²SCAN", "program": "dft", "energy_above_hull_meV_per_atom": 91, "magnetic_order": "none"}, "notes_on_the_results": {"notes": ["By Löwdin's projections, Bi's p orbital along the axis of Vzz holds 0.52 electrons, and the two across it 0.49 each on average. These counts move charge from anions to cations, so they compare only between sites with like neighbours, and to about 0.03 electron. In our tests an imbalance of under 0.2 electron followed the gradient poorly.", "At Ga, As and O, a coarser mesh of k-points may change the gradient by up to a quarter, or by 0.04 × 10²¹ V/m² where it is small.", "The remaining notes are on the crystal's structure and ground state.", "By the formula's charges, its Bi has a partly filled s shell, so in the real crystal those ions may split into two valences and open a gap. In our tests BaBiO₃, SrBiO₃ and BiO₂ were metals with one Bi site, but had gaps in lower forms with two."]}, "run_times": {"this_property": ["r²SCAN single point with electric field gradients, 2 runs (18 atoms, 800 eV cutoff): 21 s (600 k-points) and 32 s (1,183 k-points) on 16 vCPUs (AMD EPYC).", "r²SCAN single point (18 atoms, 600 k-points): 12 s on 16 vCPUs (AMD EPYC).", "Together these used 17 vCPU-minutes."]}}